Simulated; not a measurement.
{"formula": "La7Co2Sn3", "space_group": "Cmmm", "property": "electric field gradients and quadrupole couplings", "method": {"name": "r²SCAN", "program": "dft", "known_error": "In our tests on 74 crystals, 83 quadrupole couplings of various elements lay typically 10% from the measured ones, and within 25% four times in five, though small ones can be far off."}, "notes": ["The gradients are for atoms at rest. Vzz is the tensor's principal value of largest size. A coupling is the size of eQVzz/h, for the isotope's tabulated quadrupole moment Q (Stone, IAEA, INDC(NDS)-0833, 2021). A site's number counts its element's sites in the structure's order.", "Spin–orbit coupling is left out, which can move the gradients at and beside Sn. In our tests it moved some heavy elements' by next to nothing, and Bi's in Bi₂Se₃ by over half.", "The remaining notes are on the crystal's structure and ground state.", "r²SCAN puts the magnetic metals Cr, Fe and Co too low in energy beside many of their compounds, so one that has been made can seem unstable, most of all where that element is among its competing phases."], "caution": "Some of these results are doubtful; see the notes after them.", "structure": {"cell": {"a": 5.231, "b": 27.361, "c": 4.962}, "sites": [["La", "2a", 0, 0, 0], ["La", "4i", 0, 0.2097, 0], ["La", "4i", 0, 0.3959, 0], ["La", "4j", 0, 0.0984, 0.5], ["Co", "4i", 0, 0.102, 0], ["Sn", "2c", 0.5, 0, 0.5], ["Sn", "4j", 0, 0.3104, 0.5]], "relaxed_in": "r²SCAN", "starting_structure": "a calculated one from the Alexandria database"}, "values": {"sites": {"La1": {"Vzz_1e21_V_per_m2": 8.08, "asymmetry": 0.53, "isotope": "139La", "quadrupole_coupling_size_MHz": 40.2, "highest_NQR_line_MHz": 8.37}, "La2": {"Vzz_1e21_V_per_m2": 9.04, "asymmetry": 0.64, "isotope": "139La", "quadrupole_coupling_size_MHz": 45.0, "highest_NQR_line_MHz": 9.23}, "La3": {"Vzz_1e21_V_per_m2": 22.5, "asymmetry": 0.39, "isotope": "139La", "quadrupole_coupling_size_MHz": 112, "highest_NQR_line_MHz": 23.6}, "La4": {"Vzz_1e21_V_per_m2": 28.0, "asymmetry": 0.22, "isotope": "139La", "quadrupole_coupling_size_MHz": 140, "highest_NQR_line_MHz": 29.8}, "Co": {"Vzz_1e21_V_per_m2": -8.83, "asymmetry": 0.47, "Vzz_axis": "along b", "isotope": "59Co", "quadrupole_coupling_size_MHz": 89.7, "highest_NQR_line_MHz": 18.8}, "Sn1": {"Vzz_1e21_V_per_m2": 2.09, "asymmetry": 0.65}, "Sn2": {"Vzz_1e21_V_per_m2": 2.27, "asymmetry": 0.99}}}, "ground_state": {"method": "r²SCAN", "program": "dft", "energy_above_hull_meV_per_atom": 84, "magnetic_order": "none"}, "notes_on_the_results": {"notes": ["By Löwdin's projections, Co's d orbitals hold 7.99 electrons, and dxy + dx²−y² − (dxz + dyz)/2 − dz² is −0.05, with z along the axis of Vzz. These counts move charge from anions to cations, so they compare only between sites with like neighbours, and to about 0.03 electron. A positive imbalance makes Vzz more positive, but uneven p orbitals, which aren't counted, often outweigh it.", "At La1, La2, La3, La4, Sn1 and Sn2, a coarser mesh of k-points may change the gradient by up to a quarter, or by 0.04 × 10²¹ V/m² where it is small.", "Where the asymmetry is near 1, Vzz's sign and axis say little."]}, "run_times": {"this_property": ["r²SCAN single point with electric field gradients, 2 runs (12 atoms): 13 s (528 k-points) and 20 s (240 k-points) on 16 vCPUs (AMD EPYC).", "r²SCAN single point (12 atoms, 240 k-points): 32 s on 16 vCPUs (Intel Xeon).", "Together these used 17 vCPU-minutes."]}}